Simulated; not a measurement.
{"formula": "Rb2TcClF5", "space_group": "I4mm", "property": "Bader charges", "method": {"name": "r²SCAN, with Bader's analysis of the density", "program": "our DFT code", "known_error": "In our tests on over 100 crystals, our DFT code's and VASP's mean charges of an element differed by 0.01 e in the median, and by about 0.3 e at most, in perchlorates, where our DFT code's match a calculation with all the electrons."}, "notes": ["A Bader charge is not an oxidation state: in a salt it's usually smaller, and in an alloy it also counts how the atoms share the space.", "Our own script averages the atoms' charges, and gives any maximum of the density on a bond between two like atoms of a non-metal or metalloid to those atoms.", "The remaining notes are on the crystal's structure and ground state.", "r²SCAN can choose the wrong magnetic order, or give one to a crystal that really has none."], "caution": "The crystal's structure or ground state is in some doubt; see the notes after the results.", "values": {"mean_charges_e": {"Rb": 0.92, "Tc": 2.27, "Cl": -0.59, "F": -0.7}, "mean_basin_volumes_Å3": {"Rb": 26.8, "Tc": 10.5, "Cl": 28.2, "F": 16.8}}, "structure": {"cell": {"a": 6.525, "c": 8.378}, "sites": [["Rb", "4b", 0, 0.5, 0], ["Tc", "2a", 0, 0, 0.243], ["Cl", "2a", 0, 0, 0.9627], ["F", "2a", 0, 0, 0.474], ["F", "8c", 0.2106, 0.2106, 0.2453]], "relaxed_in": "r²SCAN", "starting_structure": "a calculated one from the Alexandria database"}, "ground_state": {"method": "r²SCAN", "program": "our DFT code", "energy_above_hull_meV_per_atom": 40, "magnetic_order": "antiferromagnetic"}, "notes_on_the_results": {"notes": ["The remaining notes are on the crystal's structure and ground state.", "Without a U, the gap in r²SCAN of a compound with moments on an open d shell can be several times too narrow."]}, "run_times": {"this_property": ["Our DFT code, r²SCAN single point with Bader charges (18 atoms, 96 k-points, spin-polarised): 55 s on 4 vCPUs (Intel Xeon)."]}}